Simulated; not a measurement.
{"property": "capture of carriers at a defect's level", "host": "polar orthorhombic HfO₂", "formula": "HfO2", "space_group": "Pca2_1", "defect": "W on a site of Hf", "symbol": "W_Hf", "level": "(0/-1)", "series": ["Capture at the levels of W_Hf in polar orthorhombic HfO₂", "Capture at the (0/-1) level of W_Hf in polar orthorhombic HfO₂, alone and with a neighbouring defect", "Capture at the (0/-1) level of defects on a site of Hf in polar orthorhombic HfO₂", "Capture at the (0/-1) level of W on a cation's site, in several hosts"], "method": "Every value is calculated by DFT, and not measured, in our plane-wave PAW DFT code. Each is under its method's name: the screened hybrid HSE06; DD-r²SCAN, which is r²SCAN with a share of 1/ε∞ = 0.212 of unscreened exact exchange; the middle-range hybrid HISS; or plain r²SCAN, whose gap is too narrow. The cell has 144 sites, on r²SCAN's lattice, with one mean-value k-point and smooth cutoffs centred on 510 eV (HSE06 and HISS) and 540 eV (DD-r²SCAN and r²SCAN). Each charge's start came from a search of many sites, shapes and spins in r²SCAN and HSE06, on an earlier build. HSE06 relaxed those starts. To find two states that a downhill path joins, one charge's structure is then given the other charge and relaxed. Each method relaxed both states at those spins, and followed each along the line through the minima, with closed shells kept unpolarised. Lower electronic states were searched for at both minima's structures, and not at the other points. The points take a looser SCF tolerance than the default, which moved a test's energy by under 0.2 meV. Where the carrier leaves its orbital on the defect, the difference of the two curves is extended as a straight line. Levels have Kumagai and Oba's correction (Phys. Rev. B 89, 195205), and count from that method's own band edges. The ions beyond the cell are added, as a second vibration that a point charge displaces, to the relaxation energies, Huang–Rhys factors, light, barriers and cross-sections. Cross-sections follow Alkauskas, Yan and Van de Walle (Phys. Rev. B 90, 075202), on each method's anharmonic curves. All take HSE06's electron–phonon coupling with the bands within 26 meV of the edge, uncorrected for the cell's charge, and a point charge's Sommerfeld factor at HSE06's harmonic mean mass. That analysis is by our own code. There is no spin–orbit coupling, dispersion term, vibrational entropy or narrowing of the gap by vibrations.", "lab_check": {"result": "This kind missed most of the marks that were set before it was compared with measurements. Only its levels passed. The figures are HSE06's, mostly for Si, Ge and GaN, and no gate oxide or silicon nitride was checked.", "levels": "Passed in HSE06 and DD-r²SCAN, and missed in the other two. 55 of 57 were found, and missed by 0.13 eV on average (10% of the gap), and by up to 0.67. DD-r²SCAN's missed by 0.13, HISS's by 0.18 and r²SCAN's by 0.28. Differences within a host missed by 0.14 eV, which is 90% of their mean size, though those over 0.2 eV had the right sign in 93% of pairs. The only three in oxides (Ga₂O₃ and ZnO) were all about 0.4 eV too shallow (34 to 71% of their depth). HSE06's gaps of GaN and AlN are 8% too narrow, and the other hybrids' 5 to 16% too wide. Oxides' gaps may be further off.", "relaxation_energies": "Missed. 20 were too large by 0.17 eV on average (53% of the measured mean), as an offset and not a factor, and the other hybrids' were larger still. In GaN about 0.07 eV of that comes from how the measured ones are defined. Changes within a host were good to 28%, and those over 0.1 eV had the right sign in 96% of pairs. Ten phonon energies were 37% too low, largely as they leave out the ions beyond the cell.", "light": "Missed. All 16 energies were too low, by 0.45 eV on average (17%; DD-r²SCAN's missed by 12% and HISS's by 11%) and by up to 1.3 in ZnO, though changes over 0.2 eV within a host all had the right sign. Ten widths in GaN were within 11% on average, but their order was unreliable.", "cross_sections": "Missed badly. 30 of 44 got a value. The 16 that release under three times their relaxation energy were off by a median factor of 10, and by up to 10⁵. The other 14 were off by a median factor of about 6,000, and by up to 10¹⁰ or more, nearly all too low, as were all 7 at attractive centres.", "barriers": "Missed. The cross-sections' own had a value for only 11, which missed by 0.02 eV on average, or as much as their size. Of the 16 classical barriers on the curves, 8 were under 0.1 eV, and the rest were 0.12 to 2.3 eV. So a high barrier or a small cross-section here doesn't show that the real capture is slow."}, "known_error": "A random sample, of 69 levels of 25 defects, was repeated in HSE06 in a cell about twice as large, at one k-point. In gaps over 2 eV the levels moved by 0.3% of the gap on average, the relaxation energies by 1.5% of their mean and the barriers by 5% of theirs. In narrower gaps those were 1.3%, 7% and 27%, the last mostly in a few cases. Cross-sections typically moved under twofold, but at worst by over 10⁵ (in Ge). By the later, fuller set of those repeats, about one in nine distances between the minima, and one in seven Huang–Rhys factors, moved by 10% or more. Searching 26 crossings in all coordinates changed their barriers by about 20% of their mean, and lowered 5 by over 0.1 eV. In a small cell, VASP's HSE06 repeated 172 sums of the two relaxation energies to 0.3% of their mean in the wider gaps, and to 0.5% in the narrower. In one more it ended in another electronic state, and was 55% higher. A barrier that rests on an extended curve is rough. Searching 61 defects again, with three times the random moves, found a lower state at 7 of their 183 stable charges (4%).", "definitions": "Q is the mass-weighted distance along the straight line from the higher charge's minimum (x = 0) to the lower's (x = 1). A charge's relaxation energy is its energy at the other's structure above its own minimum. Its phonon energy is from the cell's curvature along Q about that minimum, and its Huang–Rhys factor counts the phonons in its relaxation. A barrier on the curves is the least classical energy at which the two states meet, with the carrier at its band's edge. Tunnelling or a crossing off the line can make a real activation energy far lower, and a repulsive centre's field adds to it. Marcus's is (released − λ)²/4λ, for the mean relaxation energy λ, where the two are within twofold. A capture is inverted if it releases more than the final charge's relaxation energy. Light's energies are vertical ones, between the level and that band's edge. They're given where they lie in the gap and both charges keep the carrier on the defect, and don't show that it glows. A width is at half height, for a Gaussian. It takes one vibration along the line for all those in the cell, and so is narrower than they would give wherever soft and stiff ones both take part. A cross-section is for direct capture by many phonons alone, into one final structure, and is the coefficient over √(3kT/m), with the density-of-states mass. It leaves out capture through excited or hydrogen-like states, other vibrations, Auger capture and light, so a real one can be far larger. The carrier is taken to be in its band, though many oxides trap holes by themselves. A host's atom between the sites, with an empty site beside it, has sometimes just swung aside by about 1 Å, with its bonds whole. A small v is a vacancy.", "notes_with_values_in_HSE06_unless_they_name_another_method": ["Some of these results are doubtful; see the notes after them."], "band_gap_eV": {"HSE06": 6.09, "DD-r²SCAN": 6.88, "HISS": 6.97, "r²SCAN": 4.94}, "level_above_valence_band_eV": {"HSE06": 4.85, "DD-r²SCAN": 5.19, "HISS": 5.46, "r²SCAN": 4.1}, "distance_between_the_minima_u½Å": {"HSE06": 4.41, "DD-r²SCAN": 4.32, "HISS": 4.16, "r²SCAN": 4.48}, "longest_move_of_an_atom_Å": {"HSE06": 0.31, "DD-r²SCAN": 0.3, "HISS": 0.29, "r²SCAN": 0.31}, "part_of_each_relaxation_energy_from_ions_beyond_the_cell_eV": 0.29, "states": [{"charge": 0, "net_spin_μB": 2, "structure_in_HSE06": "One W lies on a 7-fold site of Hf, with 7 O at 2.04 to 2.25 Å.", "relaxation_energy_eV": {"HSE06": 1.44, "DD-r²SCAN": 1.47, "HISS": 1.5, "r²SCAN": 1.39}, "phonon_energy_meV": {"HSE06": 27, "DD-r²SCAN": 28, "HISS": 29, "r²SCAN": 26}, "Huang_Rhys_factor": {"HSE06": 46.0, "DD-r²SCAN": 46.0, "HISS": 45.0, "r²SCAN": 45.0}}, {"charge": -1, "net_spin_μB": 3, "structure_in_HSE06": "One W lies 0.31 Å from a 7-fold site of Hf, with 6 O at 2.07 to 2.22 Å.", "relaxation_is_a_rough_one_from_an_extended_curve_in": "r²SCAN", "relaxation_energy_eV": {"HSE06": 1.34, "DD-r²SCAN": 1.43, "HISS": 1.51, "r²SCAN": 1.19}, "phonon_energy_meV": {"HSE06": 22, "DD-r²SCAN": 23, "HISS": 24, "r²SCAN": 20}, "Huang_Rhys_factor": {"HSE06": 52.0, "DD-r²SCAN": 54.0, "HISS": 54.0, "r²SCAN": 48.0}}], "electron_capture": {"reaction": "W_Hf(0) + e⁻ → W_Hf(-1)", "centre": "neutral", "energy_released_eV": {"HSE06": 1.24, "DD-r²SCAN": 1.68, "HISS": 1.51, "r²SCAN": 0.84}, "barrier_rests_on_an_extended_curve_in": "DD-r²SCAN and r²SCAN", "barrier_on_the_curves_eV": {"HSE06": 0.0, "DD-r²SCAN": 0.02, "HISS": 0.0, "r²SCAN": 0.03}, "Marcus's_barrier_eV": {"HSE06": 0.0, "DD-r²SCAN": 0.01, "HISS": 0.0, "r²SCAN": 0.04}, "emitted_light_eV": {"DD-r²SCAN": 0.25}, "absorbed_light_that_frees_the_carrier_eV": {"HSE06": 2.68, "DD-r²SCAN": 3.16, "HISS": 3.01, "r²SCAN": 2.23}, "direct_multiphonon_cross_section_at_300_K_cm²": {"HSE06": 5.3e-15, "DD-r²SCAN": 3.3e-15, "HISS": 4.6e-15, "r²SCAN": 1.8e-15}, "its_range_among_the_hybrids_in_decades": 0.2, "in_HSE06": {"coupling_eV_per_u½Å": 0.0099, "coupling_taken_at": "W_Hf(-1)", "Sommerfeld_factor_at_300_K": 1.0, "coefficient_at_300_K_cm³_per_s": 4.5e-08, "cross_section_cm²": {"150 K": 8.6e-15, "450 K": 3.8e-15}, "its_activation_energy_near_300_K_eV": -0.02}}, "hole_capture": {"reaction": "W_Hf(-1) + h⁺ → W_Hf(0)", "centre": "attractive", "energy_released_eV": {"HSE06": 4.85, "DD-r²SCAN": 5.19, "HISS": 5.46, "r²SCAN": 4.1}, "barrier_rests_on_an_extended_curve_in": "HSE06, DD-r²SCAN, HISS and r²SCAN", "barrier_on_the_curves_eV": {"HSE06": "over 2.5", "DD-r²SCAN": "over 2.5", "HISS": "over 2.5"}, "Marcus's_barrier_eV": {"HSE06": 2.14, "DD-r²SCAN": 2.41, "HISS": "over 2.5", "r²SCAN": 1.53}, "emitted_light_eV": {"HSE06": 3.4, "DD-r²SCAN": 3.72, "HISS": 3.96, "r²SCAN": 2.71}, "its_width_at_0_K_eV": {"HSE06": 0.48, "DD-r²SCAN": 0.49, "HISS": 0.5, "r²SCAN": 0.47}, "absorbed_light_that_frees_the_carrier_eV": {"DD-r²SCAN": 6.62, "HISS": 6.97}, "doubts_on_the_cross_section": "In HSE06 the capture releases over three times its relaxation energy, where one vibration gives far too little, and other routes usually take over. An attractive centre often captures much faster through its hydrogen-like states.", "direct_multiphonon_cross_section_at_300_K_cm²": {"HSE06": "under 1e-24", "DD-r²SCAN": "under 1e-24", "HISS": "under 1e-24", "r²SCAN": "under 1e-24"}, "in_HSE06": {"coupling_eV_per_u½Å": 0.011, "coupling_taken_at": "W_Hf(0)", "Sommerfeld_factor_at_300_K": 10.0}}, "agreement_between_methods": {"the_level_lies": {"in the gap's upper half": "HSE06, DD-r²SCAN, HISS and r²SCAN"}, "the_lower_barrier_on_the_curves_is": {"the electron's": "HSE06, DD-r²SCAN, HISS and r²SCAN"}, "the_electron's_capture_is": {"not inverted": "HSE06 and r²SCAN", "inverted": "DD-r²SCAN and HISS"}, "the_hole's_capture_is": {"inverted": "HSE06, DD-r²SCAN, HISS and r²SCAN"}, "range_of_λ_among_the_hybrids_as_percent_of_its_mean": 8}, "atoms_in_HSE06": {"orbital_that_takes_the_carrier": "By Löwdin's projections at x = 0.5 and one k-point, which can make like atoms differ, it has 68% on W1 (mostly d) and 5% on O3 (mostly p), and 1% on the half of the atoms that is furthest from the defect.", "bonds_and_near_distances_that_change_most_Å_from_0_to_-1": ["O7–W1 2.247 → 2.777", "O3–W1 2.086 → 2.222", "Hf2–O7 2.141 → 2.034", "Hf3–O7 2.123 → 2.030", "Hf1–O7 2.219 → 2.127", "O2–W1 2.039 → 2.121"], "columns": "atom | place at x = 0, in Å from the defect's middle | move to x = 1, in Å | moments at x = 0 and 1, in μB | Bader charges likewise", "nearest_atoms": ["W1 | 0.00 0.00 0.00 | 0.18 -0.10 0.16 | 1.54 2.26 | 2.50 2.06", "O1 | 0.50 -1.02 1.69 | -0.04 0.01 0.30 | 0.03 0.08 | -1.34 -1.35", "O2 | -0.92 -1.67 -0.72 | 0.02 -0.03 -0.01 | 0.06 0.07 | -1.34 -1.36", "O3 | 1.00 1.32 -1.27 | 0.02 0.02 -0.04 | 0.04 0.05 | -1.35 -1.39", "O4 | -1.43 0.93 1.22 | 0.02 0.02 -0.03 | 0.05 0.05 | -1.36 -1.38", "O5 | 1.68 -1.03 -0.77 | 0.07 -0.04 -0.04 | 0.04 0.08 | -1.35 -1.36", "O6 | 1.17 1.34 1.22 | 0.04 0.04 0.05 | 0.03 0.06 | -1.37 -1.38", "O7 | -1.58 0.94 -1.29 | -0.18 0.17 -0.12 | 0.02 0.03 | -1.36 -1.36", "Hf1 | -0.38 2.31 -2.55 | -0.02 -0.02 0.02 | 0.01 0.01 | 2.78 2.79", "Hf2 | -2.65 2.31 -0.04 | -0.02 0.01 0.00 | 0.01 0.01 | 2.78 2.78", "Hf3 | -2.99 -0.03 -2.55 | -0.02 0.02 0.00 | 0.01 0.01 | 2.78 2.77"]}, "curves_in_HSE06": {"columns": "x | Q in u½Å | the cell's energy in eV above its own minimum, of W_Hf(0) | of W_Hf(-1). Brackets mark a point that the curve leaves out, as one charge's electrons are changing their state there or before it, and a dash one that wasn't obtained.", "points": ["-0.94 | -4.15 | 2.664 | –", "-0.75 | -3.29 | 1.455 | –", "-0.53 | -2.35 | 0.647 | –", "-0.31 | -1.38 | 0.195 | (1.484)", "0.00 | 0.00 | 0.000 | 1.051", "0.25 | 1.10 | 0.094 | 0.617", "0.50 | 2.20 | 0.341 | 0.278", "0.75 | 3.30 | 0.703 | 0.070", "1.00 | 4.41 | 1.149 | 0.000", "1.35 | 5.97 | 1.877 | 0.138", "1.74 | 7.67 | (2.833) | 0.596", "2.14 | 9.43 | – | 1.396", "2.56 | 11.29 | – | 2.596"]}, "host_crystal": {"primitive_cell_Å": ["0.0000 5.0301 0.0000", "0.0000 0.0000 5.0588", "5.2461 0.0000 0.0000"], "supercell_matrix": [[-2, 1, -1], [1, -2, -1], [-1, -2, 1]], "nearest_image_Å": 12.4, "means_over_directions_in_r²SCAN": {"optical_permittivity": 4.71, "static_permittivity": 21.6, "mean_longitudinal_optical_phonon_meV": 81}, "masses_of_one_band_and_valley_in_HSE06": {"electron": {"density_of_states": 1.9, "harmonic_mean": 1.8}, "hole": {"density_of_states": 3.5, "harmonic_mean": 1.9}}}, "notes_on_the_results": {"notes_with_values_in_HSE06_unless_they_name_another_method": ["At the other charge's structure W_Hf(-1) has a lower electronic state than the one whose values are given: by 0.06 eV in HISS (net spin 1 μB)."]}, "run_times": ["HSE06 relaxation and search for lower electronic states in our DFT code, 3 runs (144 atoms): 34 to 37 s each on one H100.", "HSE06 in our DFT code: both charges' relaxations, the points of both curves, and the searches for lower electronic states (144 atoms): 291 s on one H100.", "HSE06 relaxation of the perfect supercell, and band edges in the primitive cell, in our DFT code (144 atoms): 20 s on one H200.", "HSE06 electron–phonon couplings with the band edges in our DFT code (144 atoms): 248 s on one H100.", "DD-r²SCAN in our DFT code: both charges' relaxations, the points of both curves, and the searches for lower electronic states (144 atoms): 358 s on one H100.", "DD-r²SCAN relaxation of the perfect supercell, and band edges in the primitive cell, in our DFT code (144 atoms): 23 s on one H200.", "HISS in our DFT code: both charges' relaxations, the points of both curves, and the searches for lower electronic states (144 atoms): 394 s on one H100.", "HISS relaxation of the perfect supercell, and band edges in the primitive cell, in our DFT code (144 atoms): 46 s on one H200.", "r²SCAN in our DFT code: both charges' relaxations, the points of both curves, and the searches for lower electronic states (144 atoms): 1,440 s on 32 vCPUs (AMD EPYC 9755).", "r²SCAN relaxation of the perfect supercell, and band edges in the primitive cell, in our DFT code (144 atoms): 34 s on 32 vCPUs (AMD EPYC)."]}